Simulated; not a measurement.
{"material": "amorphous Ga₀.₆Al₀.₄O₁.₅ on 4H-SiC", "family": "amorphous insulators on GaN and silicon carbide", "design": {"channel": "4H-SiC", "host": "Ga", "guest": "Al", "share": 0.4, "nitrogen": 0}, "what": "one periodic stack of amorphous Ga₀.₆Al₀.₄O₁.₅ and 4H-SiC(0001), with two interfaces", "formula": "Al18Ga28C120H24O81Si120", "method": "Quenched from the melt with the learned potential PET-MAD, and partly relaxed in r²SCAN with the channel's inner planes held. The barriers use this stack's line-up, HSE06 edges for the channel, and dielectric-dependent PBE0 edges for the vibrating glass. The channel is two mirrored halves, whose backs are capped with hydrogen and face each other across a gap.", "check_against_measurements": {"summary": "Barriers for holes were compared with 18 photoemission values from three groups, mostly of simple oxides on GaN. A change of insulator within one group's values was 0.63 eV off, against 1.03 eV for predicting no change, but among the metal oxides alone it was hardly better than predicting no change. Barriers for electrons failed the same check (1.6 eV off, no better than no change), and oxynitrides, the interface's own dipole and the other properties are unchecked.", "properties": {"barrier for holes": {"bar": "missed, with an error in a change of 0.63 eV, where 0.5 was allowed and predicting no change gives 1.03", "least_change_taken_as_resolved": "0.65 eV"}}, "failed": {"barrier for electrons": "an error in a change of 1.63 eV, against a bar of 0.50 and 1.60 for predicting no change"}}, "known_limit": "Against 12 measured cases on GaN and SiC, ten of this method's conduction edges were within about 0.8 eV, as often high as low. MgO's was about 3 eV too low, and that of an oxide of Al and Ti 1.5 eV too high. So a change in the barrier for electrons between insulators was no better than predicting none.", "caveats": ["By our own rule, a cell is partly crystallised if its cations' strongest Bragg peak is over half a perfect crystal's. Glassy ones have 0.15 to 0.4 of it, and some lie between.", "The hybrid's gaps of these glasses can miss those of real films by about 2 eV either way. Silica's is 9.9 eV against a measured 8.9 (Afanas'ev and Stesmans, 2000), and MgO's barriers on GaN are 2.3 eV for holes and 0.1 for electrons, against a measured 1.2 and 2.8 (Supardan and colleagues, 2019)."], "quench_ps": 13.8, "partly_crystallised": false, "strongest_bragg_peak_of_the_cations": 0.383, "barriers_ev": {"electrons": -0.263, "holes": 2.51}, "r2scan_gap_at_one_k_point_ev": 2.447, "largest_force_left_ev_angstrom": 0.035, "structure_from_learned_potential": {"lattice_angstrom": [[9.228, 5.328, 0.0], [-9.228, 5.328, 0.0], [0.0, 0.0, 46.602]], "sites_fractional": [["Si", 0.0016, 0.5044, 0.5879], ["Si", 0.1632, 0.8346, 0.5875], ["Si", 0.0034, 0.0074, 0.5876], ["Si", 0.1671, 0.3403, 0.588], ["Si", 0.3301, 0.6707, 0.5875], ["Si", 0.3327, 0.1757, 0.5895], ["Si", 0.4992, 0.5041, 0.5876], ["Si", 0.6678, 0.8396, 0.5885], ["Si", 0.5004, 0.0038, 0.5897], ["Si", 0.6621, 0.3353, 0.5883], ["Si", 0.8331, 0.6751, 0.5885], ["Si", 0.8339, 0.1744, 0.5884], ["C", 0.1656, 0.6701, 0.5735], ["C", 0.3331, 0.0057, 0.5764], ["C", 0.1679, 0.1737, 0.5745], ["C", 0.3334, 0.5051, 0.5746], ["C", 0.4991, 0.8372, 0.5752], ["C", 0.4987, 0.3377, 0.5743], ["C", 0.6654, 0.6711, 0.5747], ["C", 0.8345, 0.0063, 0.5753], ["C", 0.6657, 0.17, 0.575], ["C", 0.8323, 0.5042, 0.576], ["C", 0.9995, 0.8388, 0.574], ["C", 0.0002, 0.3376, 0.5743], ["Si", 0.1664, 0.6671, 0.5337], ["Si", 0.3335, 0.0014, 0.5349], ["Si", 0.1671, 0.1679, 0.5341], ["Si", 0.3333, 0.5007, 0.534], ["Si", 0.4998, 0.8341, 0.5344], ["Si", 0.4995, 0.3337, 0.534], ["Si", 0.6664, 0.6674, 0.5342], ["Si", 0.8335, 0.0011, 0.5343], ["Si", 0.6663, 0.167, 0.5344], ["Si", 0.8331, 0.5007, 0.5347], ["Si", 0.9998, 0.8341, 0.5339], ["Si", 0.9999, 0.3338, 0.534], ["C", 0.1667, 0.5, 0.5206], ["C", 0.3333, 0.8333, 0.5206], ["C", 0.1667, 1.0, 0.5206], ["C", 0.3333, 0.3333, 0.5206], ["C", 0.5, 0.6667, 0.5206], ["C", 0.5, 0.1667, 0.5206], ["C", 0.6667, 0.5, 0.5206], ["C", 0.8333, 0.8333, 0.5206], ["C", 0.6667, 1.0, 0.5206], ["C", 0.8333, 0.3333, 0.5206], ["C", 0.0, 0.6667, 0.5206], ["C", 0.0, 0.1667, 0.5206], ["Si", 0.1667, 0.5, 0.48], ["Si", 0.3333, 0.8333, 0.48], ["Si", 0.1667, 1.0, 0.48], ["Si", 0.3333, 0.3333, 0.48], ["Si", 0.5, 0.6667, 0.48], ["Si", 0.5, 0.1667, 0.48], ["Si", 0.6667, 0.5, 0.48], ["Si", 0.8333, 0.8333, 0.48], ["Si", 0.6667, 1.0, 0.48], ["Si", 0.8333, 0.3333, 0.48], ["Si", 0.0, 0.6667, 0.48], ["Si", 0.0, 0.1667, 0.48], ["C", 0.1667, 0.6667, 0.4665], ["C", 0.3333, 0.0, 0.4665], ["C", 0.1667, 0.1667, 0.4665], ["C", 0.3333, 0.5, 0.4665], ["C", 0.5, 0.8333, 0.4665], ["C", 0.5, 0.3333, 0.4665], ["C", 0.6667, 0.6667, 0.4665], ["C", 0.8333, 0.0, 0.4665], ["C", 0.6667, 0.1667, 0.4665], ["C", 0.8333, 0.5, 0.4665], ["C", 0.0, 0.8333, 0.4665], ["C", 0.0, 0.3333, 0.4665], ["Si", 0.1667, 0.6667, 0.4259], ["Si", 0.3333, 0.0, 0.4259], ["Si", 0.1667, 0.1667, 0.4259], ["Si", 0.3333, 0.5, 0.4259], ["Si", 0.5, 0.8333, 0.4259], ["Si", 0.5, 0.3333, 0.4259], ["Si", 0.6667, 0.6667, 0.4259], ["Si", 0.8333, 0.0, 0.4259], ["Si", 0.6667, 0.1667, 0.4259], ["Si", 0.8333, 0.5, 0.4259], ["Si", 0.0, 0.8333, 0.4259], ["Si", 0.0, 0.3333, 0.4259], ["C", 1.0, 0.5, 0.4126], ["C", 0.1667, 0.8333, 0.4126], ["C", 0.0, 0.0, 0.4126], ["C", 0.1667, 0.3333, 0.4126], ["C", 0.3333, 0.6667, 0.4126], ["C", 0.3333, 0.1667, 0.4126], ["C", 0.5, 0.5, 0.4126], ["C", 0.6667, 0.8333, 0.4126], ["C", 0.5, 1.0, 0.4126], ["C", 0.6667, 0.3333, 0.4126], ["C", 0.8333, 0.6667, 0.4126], ["C", 0.8333, 0.1667, 0.4126], ["Si", 1.0, 0.5, 0.3719], ["Si", 0.1667, 0.8333, 0.3719], ["Si", 0.0, 0.0, 0.3719], ["Si", 0.1667, 0.3333, 0.3719], ["Si", 0.3333, 0.6667, 0.3719], ["Si", 0.3333, 0.1667, 0.3719], ["Si", 0.5, 0.5, 0.3719], ["Si", 0.6667, 0.8333, 0.3719], ["Si", 0.5, 1.0, 0.3719], ["Si", 0.6667, 0.3333, 0.3719], ["Si", 0.8333, 0.6667, 0.3719], ["Si", 0.8333, 0.1667, 0.3719], ["C", 0.1667, 0.6667, 0.3584], ["C", 0.3333, 0.0, 0.3584], ["C", 0.1667, 0.1667, 0.3584], ["C", 0.3333, 0.5, 0.3584], ["C", 0.5, 0.8333, 0.3584], ["C", 0.5, 0.3333, 0.3584], ["C", 0.6667, 0.6667, 0.3584], ["C", 0.8333, 0.0, 0.3584], ["C", 0.6667, 0.1667, 0.3584], ["C", 0.8333, 0.5, 0.3584], ["C", 0.0, 0.8333, 0.3584], ["C", 0.0, 0.3333, 0.3584], ["H", 0.1667, 0.6667, 0.3354], ["H", 0.3333, 0.0, 0.3354], ["H", 0.1667, 0.1667, 0.3354], ["H", 0.3333, 0.5, 0.3354], ["H", 0.5, 0.8333, 0.3354], ["H", 0.5, 0.3333, 0.3354], ["H", 0.6667, 0.6667, 0.3354], ["H", 0.8333, 0.0, 0.3354], ["H", 0.6667, 0.1667, 0.3354], ["H", 0.8333, 0.5, 0.3354], ["H", 0.0, 0.8333, 0.3354], ["H", 0.0, 0.3333, 0.3354], ["Si", 0.0037, 0.5014, 0.9975], ["Si", 0.1701, 0.8336, 0.0005], ["Si", 0.0058, 0.0003, 0.0015], ["Si", 0.1638, 0.3288, 0.999], ["Si", 0.3403, 0.6676, 0.0007], ["Si", 0.3324, 0.1682, 0.0005], ["Si", 0.5027, 0.5018, 0.0013], ["Si", 0.6721, 0.8349, 0.0006], ["Si", 0.504, 0.9989, 0.9999], ["Si", 0.6718, 0.3347, 0.0005], ["Si", 0.8402, 0.6709, 0.9983], ["Si", 0.8328, 0.164, 0.999], ["C", 0.1714, 0.667, 0.0126], ["C", 0.3367, 0.0018, 0.0126], ["C", 0.169, 0.1678, 0.0145], ["C", 0.3335, 0.4982, 0.013], ["C", 0.5043, 0.8341, 0.0143], ["C", 0.5017, 0.3338, 0.0134], ["C", 0.6708, 0.6673, 0.0131], ["C", 0.8375, 0.0002, 0.0136], ["C", 0.6675, 0.1659, 0.0134], ["C", 0.8384, 0.5031, 0.0124], ["C", 0.0043, 0.833, 0.014], ["C", 0.9998, 0.3335, 0.0122], ["Si", 0.1671, 0.6663, 0.0536], ["Si", 0.3339, 0.0004, 0.0538], ["Si", 0.167, 0.1671, 0.0544], ["Si", 0.3329, 0.4995, 0.0539], ["Si", 0.5008, 0.8337, 0.0543], ["Si", 0.5001, 0.3334, 0.0541], ["Si", 0.6678, 0.6669, 0.0539], ["Si", 0.834, 0.0002, 0.054], ["Si", 0.6669, 0.1664, 0.0539], ["Si", 0.8347, 0.5008, 0.0533], ["Si", 0.0005, 0.8328, 0.0542], ["Si", 0.9996, 0.3335, 0.0532], ["C", 0.1667, 0.5, 0.0674], ["C", 0.3333, 0.8333, 0.0674], ["C", 0.1667, 1.0, 0.0674], ["C", 0.3333, 0.3333, 0.0674], ["C", 0.5, 0.6667, 0.0674], ["C", 0.5, 0.1667, 0.0674], ["C", 0.6667, 0.5, 0.0674], ["C", 0.8333, 0.8333, 0.0674], ["C", 0.6667, 1.0, 0.0674], ["C", 0.8333, 0.3333, 0.0674], ["C", 0.0, 0.6667, 0.0674], ["C", 0.0, 0.1667, 0.0674], ["Si", 0.1667, 0.5, 0.1081], ["Si", 0.3333, 0.8333, 0.1081], ["Si", 0.1667, 1.0, 0.1081], ["Si", 0.3333, 0.3333, 0.1081], ["Si", 0.5, 0.6667, 0.1081], ["Si", 0.5, 0.1667, 0.1081], ["Si", 0.6667, 0.5, 0.1081], ["Si", 0.8333, 0.8333, 0.1081], ["Si", 0.6667, 1.0, 0.1081], ["Si", 0.8333, 0.3333, 0.1081], ["Si", 0.0, 0.6667, 0.1081], ["Si", 0.0, 0.1667, 0.1081], ["C", 0.1667, 0.6667, 0.1216], ["C", 0.3333, 0.0, 0.1216], ["C", 0.1667, 0.1667, 0.1216], ["C", 0.3333, 0.5, 0.1216], ["C", 0.5, 0.8333, 0.1216], ["C", 0.5, 0.3333, 0.1216], ["C", 0.6667, 0.6667, 0.1216], ["C", 0.8333, 0.0, 0.1216], ["C", 0.6667, 0.1667, 0.1216], ["C", 0.8333, 0.5, 0.1216], ["C", 0.0, 0.8333, 0.1216], ["C", 0.0, 0.3333, 0.1216], ["Si", 0.1667, 0.6667, 0.1621], ["Si", 0.3333, 0.0, 0.1621], ["Si", 0.1667, 0.1667, 0.1621], ["Si", 0.3333, 0.5, 0.1621], ["Si", 0.5, 0.8333, 0.1621], ["Si", 0.5, 0.3333, 0.1621], ["Si", 0.6667, 0.6667, 0.1621], ["Si", 0.8333, 0.0, 0.1621], ["Si", 0.6667, 0.1667, 0.1621], ["Si", 0.8333, 0.5, 0.1621], ["Si", 0.0, 0.8333, 0.1621], ["Si", 0.0, 0.3333, 0.1621], ["C", 1.0, 0.5, 0.1755], ["C", 0.1667, 0.8333, 0.1755], ["C", 0.0, 0.0, 0.1755], ["C", 0.1667, 0.3333, 0.1755], ["C", 0.3333, 0.6667, 0.1755], ["C", 0.3333, 0.1667, 0.1755], ["C", 0.5, 0.5, 0.1755], ["C", 0.6667, 0.8333, 0.1755], ["C", 0.5, 1.0, 0.1755], ["C", 0.6667, 0.3333, 0.1755], ["C", 0.8333, 0.6667, 0.1755], ["C", 0.8333, 0.1667, 0.1755], ["Si", 1.0, 0.5, 0.2161], ["Si", 0.1667, 0.8333, 0.2161], ["Si", 0.0, 0.0, 0.2161], ["Si", 0.1667, 0.3333, 0.2161], ["Si", 0.3333, 0.6667, 0.2161], ["Si", 0.3333, 0.1667, 0.2161], ["Si", 0.5, 0.5, 0.2161], ["Si", 0.6667, 0.8333, 0.2161], ["Si", 0.5, 1.0, 0.2161], ["Si", 0.6667, 0.3333, 0.2161], ["Si", 0.8333, 0.6667, 0.2161], ["Si", 0.8333, 0.1667, 0.2161], ["C", 0.1667, 0.6667, 0.2296], ["C", 0.3333, 0.0, 0.2296], ["C", 0.1667, 0.1667, 0.2296], ["C", 0.3333, 0.5, 0.2296], ["C", 0.5, 0.8333, 0.2296], ["C", 0.5, 0.3333, 0.2296], ["C", 0.6667, 0.6667, 0.2296], ["C", 0.8333, 0.0, 0.2296], ["C", 0.6667, 0.1667, 0.2296], ["C", 0.8333, 0.5, 0.2296], ["C", 0.0, 0.8333, 0.2296], ["C", 0.0, 0.3333, 0.2296], ["H", 0.1667, 0.6667, 0.2526], ["H", 0.3333, 0.0, 0.2526], ["H", 0.1667, 0.1667, 0.2526], ["H", 0.3333, 0.5, 0.2526], ["H", 0.5, 0.8333, 0.2526], ["H", 0.5, 0.3333, 0.2526], ["H", 0.6667, 0.6667, 0.2526], ["H", 0.8333, 0.0, 0.2526], ["H", 0.6667, 0.1667, 0.2526], ["H", 0.8333, 0.5, 0.2526], ["H", 0.0, 0.8333, 0.2526], ["H", 0.0, 0.3333, 0.2526], ["O", 0.241, 0.3116, 0.9102], ["Ga", 0.5127, 0.3386, 0.951], ["Ga", 0.5027, 0.2034, 0.7104], ["Ga", 0.2124, 0.8884, 0.6929], ["Al", 0.9279, 0.0009, 0.8942], ["O", 0.243, 0.8191, 0.8587], ["O", 0.8508, 0.5668, 0.7173], ["O", 0.0677, 0.8996, 0.7205], ["O", 0.8327, 0.8496, 0.6669], ["O", 0.0185, 0.5045, 0.623], ["O", 0.2514, 0.8883, 0.8073], ["O", 0.2734, 0.1245, 0.8334], ["O", 0.1879, 0.1063, 0.7732], ["Al", 0.422, 0.4003, 0.8965], ["Al", 0.1886, 0.2678, 0.7896], ["O", 0.1499, 0.5088, 0.6671], ["Ga", 0.8287, 0.0159, 0.6567], ["O", 0.5663, 0.8343, 0.9168], ["Ga", 0.3359, 0.8288, 0.9448], ["Ga", 0.8295, 0.5245, 0.6763], ["O", 0.9888, 0.384, 0.9064], ["Ga", 0.013, 0.8295, 0.9425], ["O", 0.1483, 0.7062, 0.7195], ["O", 0.361, 0.6779, 0.9648], ["O", 0.656, 0.516, 0.6658], ["O", 0.3404, 0.0273, 0.7183], ["O", 0.3356, 0.9511, 0.9142], ["Al", 0.6052, 0.7473, 0.8879], ["O", 0.2076, 0.4734, 0.8577], ["O", 0.0243, 0.5633, 0.8159], ["Al", 0.1523, 0.6724, 0.6453], ["Al", 0.0033, 0.7256, 0.7335], ["Al", 0.3537, 0.9995, 0.8395], ["O", 0.1043, 0.3611, 0.7743], ["O", 0.4951, 0.5005, 0.6234], ["Ga", 0.999, 0.234, 0.7402], ["O", 0.5124, 0.0057, 0.6248], ["O", 0.0415, 0.1426, 0.8704], ["O", 0.5226, 0.2211, 0.6707], ["Ga", 0.1553, 0.1665, 0.9425], ["Ga", 0.6682, 0.689, 0.6497], ["O", 0.0289, 0.0006, 0.9667], ["Al", 0.1661, 0.1635, 0.6492], ["O", 0.8568, 0.6931, 0.9636], ["O", 0.8721, 0.0798, 0.7603], ["O", 0.6654, 0.3369, 0.9656], ["Ga", 0.6806, 0.0118, 0.9397], ["Ga", 0.1153, 0.9271, 0.7922], ["Al", 0.8111, 0.2248, 0.8983], ["O", 0.6626, 0.0215, 0.6683], ["O", 0.8393, 0.194, 0.6238], ["O", 0.6437, 0.1461, 0.917], ["O", 0.1561, 0.3113, 0.9645], ["Ga", 0.2077, 0.7085, 0.824], ["O", 0.5212, 0.9964, 0.8284], ["O", 0.5, 0.9787, 0.9642], ["O", 0.1417, 0.8096, 0.622], ["Ga", 0.8799, 0.6009, 0.7972], ["Ga", 0.9959, 0.8454, 0.6477], ["O", 0.5269, 0.7041, 0.8536], ["O", 0.7348, 0.9101, 0.8151], ["Ga", 0.1189, 0.343, 0.8853], ["O", 0.8325, 0.6977, 0.6231], ["O", 0.3435, 0.3866, 0.8102], ["O", 0.1765, 0.835, 0.9645], ["O", 0.1546, 0.0025, 0.6669], ["Ga", 0.8067, 0.7999, 0.8347], ["O", 0.4937, 0.6843, 0.6633], ["Al", 0.855, 0.0815, 0.7969], ["Ga", 0.5376, 0.8368, 0.825], ["Ga", 0.9695, 0.3928, 0.7942], ["Al", 0.2046, 0.7931, 0.8953], ["O", 0.3263, 0.3458, 0.6674], ["O", 0.7932, 0.84, 0.8756], ["O", 0.6354, 0.3204, 0.6232], ["O", 0.0058, 0.1858, 0.6631], ["O", 0.8646, 0.4573, 0.7722], ["O", 0.3017, 0.8125, 0.668], ["Ga", 0.2098, 0.0892, 0.7324], ["Ga", 0.82, 0.3951, 0.7343], ["O", 0.8379, 0.355, 0.6665], ["Ga", 0.3271, 0.5164, 0.6488], ["O", 0.6632, 0.2307, 0.7273], ["O", 0.6736, 0.8471, 0.6236], ["O", 0.4033, 0.2887, 0.7267], ["O", 0.3137, 0.6665, 0.623], ["Al", 0.3671, 0.5268, 0.8384], ["O", 0.0221, 0.018, 0.6228], ["O", 0.984, 0.3823, 0.7231], ["O", 0.0284, 0.7059, 0.9131], ["O", 0.5774, 0.2915, 0.8181], ["O", 0.668, 0.8324, 0.9652], ["O", 0.3322, 0.1845, 0.9642], ["O", 0.4867, 0.2933, 0.913], ["O", 0.0072, 0.6868, 0.6664], ["Al", 0.9907, 0.3451, 0.648], ["O", 0.0367, 0.1597, 0.8123], ["O", 0.0129, 0.5133, 0.9628], ["O", 0.3318, 0.2033, 0.6246], ["O", 0.1339, 0.2092, 0.7208], ["O", 0.5282, 0.5833, 0.9092], ["O", 0.9893, 0.7575, 0.7719], ["O", 0.5048, 0.5036, 0.9648], ["Al", 0.5025, 0.349, 0.6473], ["O", 0.1692, 0.3506, 0.6237], ["Ga", 0.3133, 0.3715, 0.7082], ["Al", 0.0973, 0.0918, 0.8396], ["Al", 0.0525, 0.5504, 0.9269], ["Ga", 0.5189, 0.6743, 0.9445], ["O", 0.4577, 0.126, 0.8664], ["Al", 0.4821, 0.1241, 0.9024], ["Ga", 0.6619, 0.189, 0.6513], ["O", 0.0566, 0.988, 0.9162], ["O", 0.2392, 0.6725, 0.9166], ["O", 0.7592, 0.6264, 0.82], ["O", 0.4375, 0.418, 0.8595], ["O", 0.8139, 0.1457, 0.9649], ["O", 0.3139, 0.5322, 0.7179], ["Al", 0.4336, 0.3033, 0.831], ["Ga", 0.6667, 0.201, 0.8334], ["O", 0.7853, 0.2476, 0.8635], ["Ga", 0.487, 0.8576, 0.6539], ["Ga", 0.1589, 0.5468, 0.7089], ["O", 0.8396, 0.0799, 0.9107], ["O", 0.8161, 0.2185, 0.8068], ["O", 0.357, 0.6728, 0.815], ["O", 0.0061, 0.9089, 0.8276]]}, "structure_after_r2scan": {"lattice_angstrom": [[9.228, 5.328, 0.0], [-9.228, 5.328, 0.0], [0.0, 0.0, 46.602]], "sites_fractional": [["Si", 0.0003, 0.5015, 0.5878], ["Si", 0.1616, 0.8312, 0.5875], ["Si", 0.0022, 0.0038, 0.5876], ["Si", 0.1654, 0.3372, 0.5878], ["Si", 0.3294, 0.6682, 0.5873], ["Si", 0.3313, 0.172, 0.5892], ["Si", 0.4979, 0.5008, 0.5876], ["Si", 0.6654, 0.8355, 0.5886], ["Si", 0.4995, 0.0009, 0.5894], ["Si", 0.6608, 0.3321, 0.5881], ["Si", 0.8317, 0.6717, 0.5882], ["Si", 0.8323, 0.1716, 0.5882], ["C", 0.1648, 0.6676, 0.5736], ["C", 0.3316, 0.0024, 0.5765], ["C", 0.1664, 0.1709, 0.5745], ["C", 0.3324, 0.5024, 0.5747], ["C", 0.4981, 0.8345, 0.5751], ["C", 0.4975, 0.3349, 0.5743], ["C", 0.6641, 0.668, 0.5747], ["C", 0.833, 0.0032, 0.5756], ["C", 0.6645, 0.1675, 0.5748], ["C", 0.8313, 0.5015, 0.5761], ["C", 0.9984, 0.8358, 0.574], ["C", 0.9989, 0.3349, 0.5742], ["Si", 0.1663, 0.6667, 0.5337], ["Si", 0.3332, 0.0007, 0.5349], ["Si", 0.1668, 0.1674, 0.5341], ["Si", 0.3332, 0.5003, 0.534], ["Si", 0.4996, 0.8335, 0.5343], ["Si", 0.4993, 0.3333, 0.534], ["Si", 0.6661, 0.6668, 0.5342], ["Si", 0.8332, 0.0006, 0.5345], ["Si", 0.6661, 0.1665, 0.5343], ["Si", 0.8329, 0.5002, 0.5346], ["Si", 0.9996, 0.8336, 0.5339], ["Si", 0.9998, 0.3333, 0.5339], ["C", 0.1667, 0.5, 0.5206], ["C", 0.3333, 0.8333, 0.5206], ["C", 0.1667, 1.0, 0.5206], ["C", 0.3333, 0.3333, 0.5206], ["C", 0.5, 0.6667, 0.5206], ["C", 0.5, 0.1667, 0.5206], ["C", 0.6667, 0.5, 0.5206], ["C", 0.8333, 0.8333, 0.5206], ["C", 0.6667, 1.0, 0.5206], ["C", 0.8333, 0.3333, 0.5206], ["C", 0.0, 0.6667, 0.5206], ["C", 0.0, 0.1667, 0.5206], ["Si", 0.1667, 0.5, 0.48], ["Si", 0.3333, 0.8333, 0.48], ["Si", 0.1667, 1.0, 0.48], ["Si", 0.3333, 0.3333, 0.48], ["Si", 0.5, 0.6667, 0.48], ["Si", 0.5, 0.1667, 0.48], ["Si", 0.6667, 0.5, 0.48], ["Si", 0.8333, 0.8333, 0.48], ["Si", 0.6667, 1.0, 0.48], ["Si", 0.8333, 0.3333, 0.48], ["Si", 0.0, 0.6667, 0.48], ["Si", 0.0, 0.1667, 0.48], ["C", 0.1667, 0.6667, 0.4665], ["C", 0.3333, 0.0, 0.4665], ["C", 0.1667, 0.1667, 0.4665], ["C", 0.3333, 0.5, 0.4665], ["C", 0.5, 0.8333, 0.4665], ["C", 0.5, 0.3333, 0.4665], ["C", 0.6667, 0.6667, 0.4665], ["C", 0.8333, 0.0, 0.4665], ["C", 0.6667, 0.1667, 0.4665], ["C", 0.8333, 0.5, 0.4665], ["C", 0.0, 0.8333, 0.4665], ["C", 0.0, 0.3333, 0.4665], ["Si", 0.1667, 0.6667, 0.4259], ["Si", 0.3333, 0.0, 0.4259], ["Si", 0.1667, 0.1667, 0.4259], ["Si", 0.3333, 0.5, 0.4259], ["Si", 0.5, 0.8333, 0.4259], ["Si", 0.5, 0.3333, 0.4259], ["Si", 0.6667, 0.6667, 0.4259], ["Si", 0.8333, 0.0, 0.4259], ["Si", 0.6667, 0.1667, 0.4259], ["Si", 0.8333, 0.5, 0.4259], ["Si", 0.0, 0.8333, 0.4259], ["Si", 0.0, 0.3333, 0.4259], ["C", 1.0, 0.5, 0.4126], ["C", 0.1667, 0.8333, 0.4126], ["C", 0.0, 0.0, 0.4126], ["C", 0.1667, 0.3333, 0.4126], ["C", 0.3333, 0.6667, 0.4126], ["C", 0.3333, 0.1667, 0.4126], ["C", 0.5, 0.5, 0.4126], ["C", 0.6667, 0.8333, 0.4126], ["C", 0.5, 1.0, 0.4126], ["C", 0.6667, 0.3333, 0.4126], ["C", 0.8333, 0.6667, 0.4126], ["C", 0.8333, 0.1667, 0.4126], ["Si", 1.0, 0.5, 0.3719], ["Si", 0.1667, 0.8333, 0.3719], ["Si", 0.0, 0.0, 0.3719], ["Si", 0.1667, 0.3333, 0.3719], ["Si", 0.3333, 0.6667, 0.3719], ["Si", 0.3333, 0.1667, 0.3719], ["Si", 0.5, 0.5, 0.3719], ["Si", 0.6667, 0.8333, 0.3719], ["Si", 0.5, 1.0, 0.3719], ["Si", 0.6667, 0.3333, 0.3719], ["Si", 0.8333, 0.6667, 0.3719], ["Si", 0.8333, 0.1667, 0.3719], ["C", 0.1667, 0.6667, 0.3584], ["C", 0.3333, 0.0, 0.3584], ["C", 0.1667, 0.1667, 0.3584], ["C", 0.3333, 0.5, 0.3584], ["C", 0.5, 0.8333, 0.3584], ["C", 0.5, 0.3333, 0.3584], ["C", 0.6667, 0.6667, 0.3584], ["C", 0.8333, 0.0, 0.3584], ["C", 0.6667, 0.1667, 0.3584], ["C", 0.8333, 0.5, 0.3584], ["C", 0.0, 0.8333, 0.3584], ["C", 0.0, 0.3333, 0.3584], ["H", 0.1667, 0.6667, 0.3354], ["H", 0.3333, 0.0, 0.3354], ["H", 0.1667, 0.1667, 0.3354], ["H", 0.3333, 0.5, 0.3354], ["H", 0.5, 0.8333, 0.3354], ["H", 0.5, 0.3333, 0.3354], ["H", 0.6667, 0.6667, 0.3354], ["H", 0.8333, 0.0, 0.3354], ["H", 0.6667, 0.1667, 0.3354], ["H", 0.8333, 0.5, 0.3354], ["H", 0.0, 0.8333, 0.3354], ["H", 0.0, 0.3333, 0.3354], ["Si", 0.0016, 0.4972, 0.9977], ["Si", 0.1674, 0.8301, 0.0005], ["Si", 0.0039, 0.9977, 0.0012], ["Si", 0.1628, 0.3264, 0.9991], ["Si", 0.3384, 0.6642, 0.001], ["Si", 0.3306, 0.1647, 0.0007], ["Si", 0.5011, 0.4983, 0.0013], ["Si", 0.6696, 0.8315, 0.0006], ["Si", 0.5015, 0.995, 0.9998], ["Si", 0.6702, 0.3316, 0.0003], ["Si", 0.8375, 0.6675, 0.9985], ["Si", 0.8308, 0.1605, 0.9987], ["C", 0.1695, 0.664, 0.0126], ["C", 0.3347, 0.9986, 0.0125], ["C", 0.1673, 0.1651, 0.0145], ["C", 0.3324, 0.4954, 0.0131], ["C", 0.5027, 0.8314, 0.0143], ["C", 0.5005, 0.3309, 0.0134], ["C", 0.6688, 0.6644, 0.0131], ["C", 0.8357, 0.9972, 0.0134], ["C", 0.6661, 0.1632, 0.0132], ["C", 0.8366, 0.5, 0.0124], ["C", 0.0022, 0.8304, 0.0139], ["C", 0.9982, 0.3301, 0.0122], ["Si", 0.1668, 0.6658, 0.0537], ["Si", 0.3337, 0.9999, 0.0538], ["Si", 0.1666, 0.1666, 0.0544], ["Si", 0.3327, 0.4989, 0.0539], ["Si", 0.5007, 0.8333, 0.0543], ["Si", 0.4999, 0.3329, 0.0541], ["Si", 0.6674, 0.6664, 0.0539], ["Si", 0.8337, 0.9996, 0.0539], ["Si", 0.6666, 0.1659, 0.0537], ["Si", 0.8343, 0.5002, 0.0533], ["Si", 0.0001, 0.8324, 0.0541], ["Si", 0.9992, 0.3326, 0.0532], ["C", 0.1667, 0.5, 0.0674], ["C", 0.3333, 0.8333, 0.0674], ["C", 0.1667, 1.0, 0.0674], ["C", 0.3333, 0.3333, 0.0674], ["C", 0.5, 0.6667, 0.0674], ["C", 0.5, 0.1667, 0.0674], ["C", 0.6667, 0.5, 0.0674], ["C", 0.8333, 0.8333, 0.0674], ["C", 0.6667, 1.0, 0.0674], ["C", 0.8333, 0.3333, 0.0674], ["C", 0.0, 0.6667, 0.0674], ["C", 0.0, 0.1667, 0.0674], ["Si", 0.1667, 0.5, 0.1081], ["Si", 0.3333, 0.8333, 0.1081], ["Si", 0.1667, 1.0, 0.1081], ["Si", 0.3333, 0.3333, 0.1081], ["Si", 0.5, 0.6667, 0.1081], ["Si", 0.5, 0.1667, 0.1081], ["Si", 0.6667, 0.5, 0.1081], ["Si", 0.8333, 0.8333, 0.1081], ["Si", 0.6667, 1.0, 0.1081], ["Si", 0.8333, 0.3333, 0.1081], ["Si", 0.0, 0.6667, 0.1081], ["Si", 0.0, 0.1667, 0.1081], ["C", 0.1667, 0.6667, 0.1216], ["C", 0.3333, 0.0, 0.1216], ["C", 0.1667, 0.1667, 0.1216], ["C", 0.3333, 0.5, 0.1216], ["C", 0.5, 0.8333, 0.1216], ["C", 0.5, 0.3333, 0.1216], ["C", 0.6667, 0.6667, 0.1216], ["C", 0.8333, 0.0, 0.1216], ["C", 0.6667, 0.1667, 0.1216], ["C", 0.8333, 0.5, 0.1216], ["C", 0.0, 0.8333, 0.1216], ["C", 0.0, 0.3333, 0.1216], ["Si", 0.1667, 0.6667, 0.1621], ["Si", 0.3333, 0.0, 0.1621], ["Si", 0.1667, 0.1667, 0.1621], ["Si", 0.3333, 0.5, 0.1621], ["Si", 0.5, 0.8333, 0.1621], ["Si", 0.5, 0.3333, 0.1621], ["Si", 0.6667, 0.6667, 0.1621], ["Si", 0.8333, 0.0, 0.1621], ["Si", 0.6667, 0.1667, 0.1621], ["Si", 0.8333, 0.5, 0.1621], ["Si", 0.0, 0.8333, 0.1621], ["Si", 0.0, 0.3333, 0.1621], ["C", 1.0, 0.5, 0.1755], ["C", 0.1667, 0.8333, 0.1755], ["C", 0.0, 0.0, 0.1755], ["C", 0.1667, 0.3333, 0.1755], ["C", 0.3333, 0.6667, 0.1755], ["C", 0.3333, 0.1667, 0.1755], ["C", 0.5, 0.5, 0.1755], ["C", 0.6667, 0.8333, 0.1755], ["C", 0.5, 1.0, 0.1755], ["C", 0.6667, 0.3333, 0.1755], ["C", 0.8333, 0.6667, 0.1755], ["C", 0.8333, 0.1667, 0.1755], ["Si", 1.0, 0.5, 0.2161], ["Si", 0.1667, 0.8333, 0.2161], ["Si", 0.0, 0.0, 0.2161], ["Si", 0.1667, 0.3333, 0.2161], ["Si", 0.3333, 0.6667, 0.2161], ["Si", 0.3333, 0.1667, 0.2161], ["Si", 0.5, 0.5, 0.2161], ["Si", 0.6667, 0.8333, 0.2161], ["Si", 0.5, 1.0, 0.2161], ["Si", 0.6667, 0.3333, 0.2161], ["Si", 0.8333, 0.6667, 0.2161], ["Si", 0.8333, 0.1667, 0.2161], ["C", 0.1667, 0.6667, 0.2296], ["C", 0.3333, 0.0, 0.2296], ["C", 0.1667, 0.1667, 0.2296], ["C", 0.3333, 0.5, 0.2296], ["C", 0.5, 0.8333, 0.2296], ["C", 0.5, 0.3333, 0.2296], ["C", 0.6667, 0.6667, 0.2296], ["C", 0.8333, 0.0, 0.2296], ["C", 0.6667, 0.1667, 0.2296], ["C", 0.8333, 0.5, 0.2296], ["C", 0.0, 0.8333, 0.2296], ["C", 0.0, 0.3333, 0.2296], ["H", 0.1667, 0.6667, 0.2526], ["H", 0.3333, 0.0, 0.2526], ["H", 0.1667, 0.1667, 0.2526], ["H", 0.3333, 0.5, 0.2526], ["H", 0.5, 0.8333, 0.2526], ["H", 0.5, 0.3333, 0.2526], ["H", 0.6667, 0.6667, 0.2526], ["H", 0.8333, 0.0, 0.2526], ["H", 0.6667, 0.1667, 0.2526], ["H", 0.8333, 0.5, 0.2526], ["H", 0.0, 0.8333, 0.2526], ["H", 0.0, 0.3333, 0.2526], ["O", 0.2295, 0.2889, 0.9102], ["Ga", 0.5095, 0.3316, 0.9508], ["Ga", 0.496, 0.1835, 0.7097], ["Ga", 0.2044, 0.8713, 0.6922], ["Al", 0.9177, 0.979, 0.8944], ["O", 0.2323, 0.795, 0.859], ["O", 0.8447, 0.5484, 0.717], ["O", 0.0612, 0.88, 0.7204], ["O", 0.8298, 0.8401, 0.6669], ["O", 0.0183, 0.5002, 0.6229], ["O", 0.2414, 0.8632, 0.8076], ["O", 0.2615, 0.0984, 0.8332], ["O", 0.1797, 0.0824, 0.7732], ["Al", 0.4113, 0.3797, 0.8965], ["Al", 0.1783, 0.2424, 0.7895], ["O", 0.148, 0.4994, 0.6669], ["Ga", 0.8271, 0.0076, 0.6586], ["O", 0.5612, 0.8173, 0.9161], ["Ga", 0.3284, 0.8169, 0.9454], ["Ga", 0.827, 0.5147, 0.6757], ["O", 0.9808, 0.365, 0.9064], ["Ga", 0.0068, 0.8136, 0.942], ["O", 0.1418, 0.6858, 0.7197], ["O", 0.3579, 0.6713, 0.9651], ["O", 0.6539, 0.5074, 0.6656], ["O", 0.3345, 0.0075, 0.7178], ["O", 0.3273, 0.9327, 0.9141], ["Al", 0.5956, 0.7257, 0.8877], ["O", 0.1979, 0.4486, 0.8576], ["O", 0.0138, 0.5384, 0.8155], ["Al", 0.1517, 0.665, 0.6448], ["Al", 0.9974, 0.7058, 0.7331], ["Al", 0.3438, 0.9751, 0.8399], ["O", 0.095, 0.3371, 0.7743], ["O", 0.4924, 0.4942, 0.6235], ["Ga", 0.9914, 0.2134, 0.7398], ["O", 0.5127, 0.0008, 0.6246], ["O", 0.0306, 0.1193, 0.8701], ["O", 0.5213, 0.2116, 0.6704], ["Ga", 0.1519, 0.1596, 0.9438], ["Ga", 0.6644, 0.6797, 0.6493], ["O", 0.0268, 0.9968, 0.9664], ["Al", 0.1644, 0.1531, 0.649], ["O", 0.8501, 0.6867, 0.9636], ["O", 0.8634, 0.059, 0.7598], ["O", 0.6627, 0.3322, 0.9654], ["Ga", 0.6759, 0.9977, 0.9404], ["Ga", 0.1064, 0.9029, 0.7922], ["Al", 0.8025, 0.2056, 0.8985], ["O", 0.6602, 0.0123, 0.6681], ["O", 0.8372, 0.1921, 0.6236], ["O", 0.6355, 0.1286, 0.9169], ["O", 0.1569, 0.3095, 0.9645], ["Ga", 0.1962, 0.6835, 0.8244], ["O", 0.5113, 0.9712, 0.8293], ["O", 0.4941, 0.9703, 0.9641], ["O", 0.1377, 0.8025, 0.622], ["Ga", 0.8701, 0.5759, 0.7966], ["Ga", 0.9937, 0.8372, 0.647], ["O", 0.5208, 0.6783, 0.8529], ["O", 0.7237, 0.8844, 0.8144], ["Ga", 0.1062, 0.3185, 0.8851], ["O", 0.8298, 0.6919, 0.6231], ["O", 0.3329, 0.3609, 0.8103], ["O", 0.1712, 0.8275, 0.9644], ["O", 0.1514, 0.9926, 0.6672], ["Ga", 0.795, 0.7746, 0.8345], ["O", 0.4898, 0.6737, 0.6636], ["Al", 0.8444, 0.0562, 0.7964], ["Ga", 0.5273, 0.8117, 0.8248], ["Ga", 0.9585, 0.3674, 0.7938], ["Al", 0.1962, 0.7726, 0.8957], ["O", 0.3225, 0.3342, 0.6673], ["O", 0.7836, 0.8186, 0.8753], ["O", 0.6325, 0.3139, 0.623], ["O", 0.0036, 0.1774, 0.6629], ["O", 0.853, 0.4312, 0.7719], ["O", 0.2998, 0.8031, 0.6676], ["Ga", 0.2046, 0.0692, 0.7322], ["Ga", 0.8129, 0.375, 0.7333], ["O", 0.8364, 0.3467, 0.6663], ["Ga", 0.3252, 0.5069, 0.6484], ["O", 0.6545, 0.2102, 0.7274], ["O", 0.6649, 0.8359, 0.6238], ["O", 0.3962, 0.2681, 0.7261], ["O", 0.3141, 0.6632, 0.6231], ["Al", 0.3572, 0.5014, 0.8383], ["O", 0.0226, 0.0113, 0.6228], ["O", 0.9771, 0.3623, 0.7228], ["O", 0.0202, 0.6846, 0.9134], ["O", 0.5669, 0.266, 0.8184], ["O", 0.6625, 0.8258, 0.9649], ["O", 0.3299, 0.1797, 0.9643], ["O", 0.4795, 0.2768, 0.9132], ["O", 0.0064, 0.6795, 0.6667], ["Al", 0.99, 0.3378, 0.6472], ["O", 0.0258, 0.1337, 0.8119], ["O", 0.0091, 0.5041, 0.9631], ["O", 0.3297, 0.1972, 0.6244], ["O", 0.1272, 0.1883, 0.7209], ["O", 0.5152, 0.5628, 0.909], ["O", 0.9821, 0.7336, 0.7717], ["O", 0.503, 0.4975, 0.9648], ["Al", 0.5005, 0.3399, 0.647], ["O", 0.1654, 0.3458, 0.6237], ["Ga", 0.3059, 0.3513, 0.708], ["Al", 0.0857, 0.0662, 0.8394], ["Al", 0.0468, 0.5322, 0.9271], ["Ga", 0.5121, 0.6631, 0.9443], ["O", 0.445, 0.1036, 0.8667], ["Al", 0.4733, 0.1065, 0.9027], ["Ga", 0.6607, 0.1802, 0.6501], ["O", 0.0444, 0.963, 0.9157], ["O", 0.233, 0.6544, 0.917], ["O", 0.7498, 0.6028, 0.8193], ["O", 0.426, 0.3927, 0.8595], ["O", 0.8109, 0.1388, 0.9646], ["O", 0.3043, 0.5097, 0.7184], ["Al", 0.4228, 0.2771, 0.8314], ["Ga", 0.6579, 0.1765, 0.8333], ["O", 0.7765, 0.225, 0.8635], ["Ga", 0.4854, 0.847, 0.6526], ["Ga", 0.1531, 0.5285, 0.7085], ["O", 0.8326, 0.0619, 0.9108], ["O", 0.8055, 0.193, 0.8066], ["O", 0.346, 0.6483, 0.8156], ["O", 0.9946, 0.8837, 0.8274]]}, "definitions": "The barrier for holes is the channel's valence edge less the insulator's, and that for electrons is the insulator's conduction edge less the channel's. By our own rule, the glass's valence edge passes over one filled level for every 20 anions, which in oxides usually puts it 0.2 to 0.7 eV under the highest, and with nitrogen can put it further. Its conduction edge passes over up to as many empty levels that are spread over fewer than ten atoms.", "run_times": ["r²SCAN and HSE06 on the channel's crystal (8 atoms): 8 s on 16 vCPUs (Intel Xeon).", "melt, quench and vibrations of the glass with PET-MAD, 6 runs (125 atoms): 1,431 to 3,516 s each on 4 vCPUs (AMD EPYC, Intel Xeon).", "r²SCAN relaxation of the glass in the DFT code, 6 runs (125 atoms): 185 to 654 s each on 16 vCPUs (AMD EPYC, Intel Xeon).", "levels of the glass in the DFT code, once with HSE06 and twice with dielectric-dependent PBE0, 6 runs (125 atoms): 289 to 630 s each on 16 vCPUs (AMD EPYC, Intel Xeon).", "melt and quench of the insulator on the channel with PET-MAD, 10 runs (295 atoms): 761 to 2,225 s each on 16 vCPUs (AMD EPYC, Intel Xeon).", "r²SCAN relaxation of the stack in the DFT code, 10 runs (391 atoms): 231 to 528 s each on 16 vCPUs (Intel Xeon)."]}